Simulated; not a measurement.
{"material": "Two layers of H-MoTe₂, parallel, at −2% biaxial strain", "series": ["Two layers of H-MoTe₂, parallel: the biaxial strain changes"], "method": "Plane-wave PAW DFT in VASP, with static nuclei and a dipole correction, for a free-standing stack. It's relaxed in r²SCAN+rVV10 at 380 eV and 12×12 k-points, and again in each of rev-vdW-DF2, optB86b-vdW and LDA, on that method's own lattice. The lattice is the lone layer's, with the stated strain (positive is tensile). HSE06-D3(BJ) gives single points on the r²SCAN+rVV10 structures, at 350 eV and 9×9 k-points. Levels are generalised Kohn–Sham ones, on the mesh and the lines of symmetry, or for HSE06 on its mesh and at the main method's edges and valleys. Spin–orbit coupling is left out unless it's named, and starts with spin were tried in r²SCAN+rVV10. Each layer's type of structure is assumed, and it may never have been made in that form. The whole upper layer is shifted along the cell's long diagonal, and at each shift only its mean place in the plane is held. Each stacking keeps its symmetry, which in the hollows is threefold. Barriers and stresses are read from a Fourier series through those energies and slopes. Real bilayers switch by moving their walls, so the barrier gives no coercive field. The FFT grids are set by hand, so that compared runs share them, and VASP warns wherever one is under its accurate size.", "definitions": "In the eclipsed stacking the facing anions lie over each other, and the hollow ones are a third and two thirds of the cell's long diagonal from it. A stacking's letters are its planes' sites from the bottom, with capitals for the anions and a space between layers. Two layers are parallel if the sites run the same way from the first plane of each to its second. The binding energy is against the layers alone on the same lattice, per area of one interface, and a spacing is between the facing planes of atoms. The potential's step is the electrostatic potential in the vacuum above less that below, and so is positive where the dipole points up. An electron's vacuum level is that much higher below than above. The polarisation is the dipole per area, which is ε₀ times the step. The moved electrons are those that cross the middle of a gap as the layers are put together.", "known_errors": ["Against measurements, r²SCAN+rVV10's mean absolute error, as a share of their mean, is 16% for the steps of BN's and four dichalcogenides' parallel stacks of 2 to 6 layers (chiefly Wang et al., arXiv:2108.07659, and Cao et al., arXiv:2407.20303; 14 values, mostly too low; 18% in changes between like cases, with 13 of 16 the right way; mark met); 2.8% for a BN bilayer's steps up to 1.7 GPa (arXiv:2609.30491; 5 values, mostly too high; 13% in changes between like cases, with 10 of 10 the right way; mark met); 6% for the splittings at K between the layers of WSe₂ (2 values; 36% in changes between like cases, with 1 of 1 the right way; mark met); 7% for bilayers' shear modes (10 values, mostly too low; 29% in changes between like cases, with 4 of 4 the right way; mark met); 6% for their breathing modes (7 values, mostly too low; 48% in changes between like cases, with 5 of 5 the right way; mark met); 51% for a shear wall's width in WS₂ (Weston et al., arXiv:1911.12664, who don't define it; 1 value, too high; mark missed); 0.3% for hexagonal layers' lattice constants, against their bulk crystals' (11 values, mostly too high; 2.2% in changes between like cases, with 53 of 53 the right way; mark met); 1.6% for the distances between layers' middles, against their bulk crystals' (13 values, mostly too high; 3.4% in changes between like cases, with 67 of 67 the right way; mark met). The marks are our own, and were set beforehand.", "Barriers and binding energies weren't checked against measurements. In an early sample of these bilayers, the bridge's energy differs from the RPA's by 6% (40 cases, and 30% at worst) in r²SCAN+rVV10, and by 77% (40 cases, mostly above, and 124% at worst) in HSE06-D3(BJ). Neither the RPA nor HSE06-D3(BJ) has its own spacings, on which that energy depends steeply.", "The LDA has no long-range dispersion. Its binding energies in an early sample of bilayers differ from r²SCAN+rVV10's by 34% (144 cases, mostly below, and 50% at worst).", "In an early sample, Quantum ESPRESSO differs from VASP by 7% (47 cases, mostly below, and at worst −9.9 against +1.9 mV) in the step, and 11% (56 cases, mostly below, and 18% at worst) in the bridge's energy. Each such percentage is the sum of the differences' sizes over the sum of the values'. A later case can differ by more than the sample's worst.", "A Janus layer's own step differs between the codes through Quantum ESPRESSO's potentials, which were made for PBE. In one MoSSe layer its step is 11% under VASP's with PseudoDojo's and 5% over with SG15's, while harder potentials move VASP's by under 2%.", "Band edges and gaps weren't checked against measurements. These methods' gaps, HSE06's included, are usually under a free layer's quasiparticle gap."], "layers_from_the_bottom": [{"layer": "H-MoTe₂", "structure": "trigonal prismatic (H)", "r²SCAN+rVV10": {"own_lattice_constant_A": 3.536, "strain_percent": -2.0, "size_of_its_own_step_V": 0.0}}], "symmetry": "The two hollow stackings are each other's mirror images, with the same energy and opposite dipoles. So only the first is listed, and the bridge and the eclipsed stacking have no vertical dipole.", "lattice_constant_A": {"r²SCAN+rVV10": 3.465, "rev-vdW-DF2": 3.452, "optB86b-vdW": 3.448, "LDA": 3.395}, "binding_energy_in_the_lower_hollow_meV_per_A2": {"r²SCAN+rVV10": 21.49, "LDA": 13.24}, "stackings": {"first hollow": {"sites": "AbA BcB", "spacing_A": {"r²SCAN+rVV10": 3.619, "rev-vdW-DF2": 3.489, "optB86b-vdW": 3.496, "LDA": 3.391}, "potential's_step_mV": {"r²SCAN+rVV10": -41.9, "rev-vdW-DF2": -47.0, "optB86b-vdW": -45.4, "LDA": -55.2, "HSE06-D3(BJ)": -41.7}, "upward_force_left_on_the_upper_layer_eV_per_A_per_cell": {"HSE06-D3(BJ)": -0.203}, "electrons_moved_up_1e12_per_cm2": {"r²SCAN+rVV10": [1.19]}, "rise_of_the_mean_potential_at_the_atoms_between_the_layers_mV": {"r²SCAN+rVV10": -39.3, "rev-vdW-DF2": -43.4, "rev-vdW-DF2 with spin–orbit coupling": -44.4, "optB86b-vdW": -41.8, "LDA": -49.9, "HSE06": -39.5}, "shear_mode_of_rigid_layers_per_cm": {"r²SCAN+rVV10": 13.8, "optB86b-vdW": 15.4, "LDA": 17.2}, "breathing_mode_of_rigid_layers_per_cm": {"r²SCAN+rVV10": 23.1, "rev-vdW-DF2": 24.2, "optB86b-vdW": 24.0, "LDA": 24.4}, "gap_eV": {"r²SCAN+rVV10": 1.099, "rev-vdW-DF2": 0.93, "rev-vdW-DF2 with spin–orbit coupling": 0.818, "optB86b-vdW": 0.933, "LDA": 0.842, "HSE06": 1.419}, "valence_and_conduction_edges_against_the_vacuum_above_eV": {"r²SCAN+rVV10": [-4.989, -3.891], "rev-vdW-DF2": [-5.007, -4.077], "rev-vdW-DF2 with spin–orbit coupling": [-4.88, -4.062], "optB86b-vdW": [-4.957, -4.024], "LDA": [-4.97, -4.128], "HSE06": [-5.127, -3.708]}, "their_places": {"r²SCAN+rVV10": ["K, with 1% and 99% on the layers from the bottom", "0.58 of the way from Γ to K, with 58% and 42% on the layers from the bottom"], "rev-vdW-DF2 with spin–orbit coupling": ["K, with 2% and 98% on the layers from the bottom", "0.61 of the way from Γ to K, with 58% and 42% on the layers from the bottom"], "HSE06": ["K, with 1% and 99% on the layers from the bottom", "0.58 of the way from Γ to K, with 58% and 42% on the layers from the bottom"]}, "splitting_of_the_top_two_filled_levels_at_K_meV": {"r²SCAN+rVV10": 48.0, "rev-vdW-DF2": 56.0, "rev-vdW-DF2 with spin–orbit coupling": 59.0, "optB86b-vdW": 54.0, "LDA": 67.0, "HSE06": 49.0}}, "bridge": {"sites": "midway between the hollows", "energy_over_the_first_hollow_meV_per_cell": {"r²SCAN+rVV10": 16.48, "LDA": 23.0, "HSE06-D3(BJ)": 38.13}, "spacing_A": {"r²SCAN+rVV10": 3.741, "LDA": 3.567}, "upward_force_left_on_the_upper_layer_eV_per_A_per_cell": {"HSE06-D3(BJ)": -0.183}}, "eclipsed": {"sites": "AbA AbA", "energy_over_the_first_hollow_meV_per_cell": {"r²SCAN+rVV10": 76.17, "LDA": 80.06, "HSE06-D3(BJ)": 169.48}, "spacing_A": {"r²SCAN+rVV10": 4.27, "rev-vdW-DF2": 4.17, "optB86b-vdW": 4.172, "LDA": 4.208}, "upward_force_left_on_the_upper_layer_eV_per_A_per_cell": {"HSE06-D3(BJ)": -0.137}}}, "sliding_between_the_hollows": {"change_in_the_step_from_the_first_to_the_second_mV": {"r²SCAN+rVV10": 83.7, "rev-vdW-DF2": 94.0, "optB86b-vdW": 90.7, "LDA": 110.3, "HSE06-D3(BJ)": 83.3}, "half_the_change_in_polarisation_pC_per_m": {"r²SCAN+rVV10": 0.371, "rev-vdW-DF2": 0.416, "optB86b-vdW": 0.402, "LDA": 0.488, "HSE06-D3(BJ)": 0.369}, "methods_agree_on_that_change's_sign": "yes", "barrier_from_the_lower_hollow_meV_per_cell": {"r²SCAN+rVV10": 16.48, "LDA": 23.0}, "barrier_from_the_lower_hollow_meV_per_A2": {"r²SCAN+rVV10": 1.585, "LDA": 2.304}, "largest_shear_stress_out_of_the_lower_hollow_MPa": {"r²SCAN+rVV10": 400.0, "LDA": 602.0}}, "lone_wall_between_opposite_domains": {"model": "These are worked out from each method's sliding curve and the layer's stiffness, by the continuum Frenkel–Kontorova model of two flat sheets that share the strain, and not from a cell with a wall in it. A shear wall runs along the slip, and a tensile one across it. The width is the slip over its steepest gradient.", "layer's_C11_and_C12_N_per_m": {"r²SCAN+rVV10": [105.5, 22.3], "rev-vdW-DF2": [103.8, 21.6], "optB86b-vdW": [104.8, 21.7], "LDA": [113.6, 22.4]}, "shear_wall's_energy_eV_per_nm": {"r²SCAN+rVV10": 0.855, "optB86b-vdW": 0.94, "LDA": 1.073}, "shear_wall's_width_nm": {"r²SCAN+rVV10": 4.05, "optB86b-vdW": 3.66, "LDA": 3.45}, "tensile_wall's_energy_eV_per_nm": {"r²SCAN+rVV10": 1.362, "optB86b-vdW": 1.493, "LDA": 1.693}, "tensile_wall's_width_nm": {"r²SCAN+rVV10": 6.45, "optB86b-vdW": 5.82, "LDA": 5.44}}, "r²SCAN+rVV10_along_the_long_diagonal": {"shift_from_the_eclipsed_stacking_A": [0.0, 1.0, 2.001, 2.501, 3.001], "energy_meV_per_cell": [76.17, 47.74, 0.0, 9.35, 16.48], "spacing_A": [4.27, 3.996, 3.619, 3.686, 3.741], "potential's_step_mV": [0.0, -7.0, -41.9, -27.1, 0.0]}, "r²SCAN+rVV10_structure_in_the_first_hollow": {"cell_A": [[3.0012, -1.7327, 0.0], [3.0012, 1.7327, 0.0], [0.0, 0.0, 25.0]], "fractional_positions": {"Te": "0.0000 0.0000 0.2816; 0.0000 0.0000 0.4276; 0.3333 0.3333 0.5724; 0.3333 0.3333 0.7184", "Mo": "0.3333 0.3333 0.3546; 0.6667 0.6667 0.6454"}}, "run_times": ["r²SCAN+rVV10 relaxation in VASP, 8 runs (3 to 6 atoms): 41 to 350 s each on 8 vCPUs (AMD EPYC, Intel Xeon).", "r²SCAN+rVV10 relaxation in VASP, 4 runs (6 atoms): 257 to 383 s each on 16 vCPUs (AMD EPYC, Intel Xeon).", "r²SCAN+rVV10 single point and bands in VASP (6 atoms): 119 s on 16 vCPUs (AMD EPYC).", "r²SCAN+rVV10 single points in VASP (6 atoms): 416 s on 8 vCPUs (AMD EPYC).", "rev-vdW-DF2 relaxation in VASP, 10 runs (3 to 6 atoms): 28 to 229 s each on 8 vCPUs (AMD EPYC, Intel Xeon).", "rev-vdW-DF2 single point and bands in VASP (6 atoms): 129 s on 8 vCPUs (AMD EPYC).", "rev-vdW-DF2 single point and bands with spin–orbit coupling in VASP (6 atoms): 548 s on 16 vCPUs (AMD EPYC).", "rev-vdW-DF2 single points in VASP (6 atoms): 169 s on 8 vCPUs (AMD EPYC).", "optB86b-vdW relaxation in VASP, 10 runs (3 to 6 atoms): 26 to 258 s each on 8 vCPUs (AMD EPYC, Intel Xeon).", "optB86b-vdW single point and bands in VASP (6 atoms): 107 s on 8 vCPUs (AMD EPYC).", "optB86b-vdW single points in VASP (6 atoms): 204 s on 8 vCPUs (Intel Xeon).", "LDA relaxation in VASP, 10 runs (3 to 6 atoms): 14 to 259 s each on 8 vCPUs (AMD EPYC, Intel Xeon).", "LDA single point and bands in VASP (6 atoms): 74 s on 8 vCPUs (AMD EPYC).", "LDA single points in VASP (6 atoms): 127 s on 8 vCPUs (AMD EPYC).", "HSE06-D3(BJ) single point in VASP, 3 runs (6 atoms): 737 to 1,342 s each on 32 vCPUs (AMD EPYC, Intel Xeon).", "r²SCAN+rVV10 single points with spin in VASP (6 atoms): 560 s on 8 vCPUs (AMD EPYC).", "r²SCAN+rVV10 single points of the layers, together and alone, in VASP (6 atoms): 374 s on 8 vCPUs (AMD EPYC)."]}